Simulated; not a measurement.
{"formula": "BaC2O2N2", "space_group": "R-3c", "property": "band gap", "method": {"name": "HSE06, without phonons or spin–orbit coupling, but for the values that name the coupling", "program": "dft"}, "notes": ["HSE06's band edges were sought on its k-mesh, at points where the ground state's bands lie at or near their edges, and where its own levels pointed to a narrower gap. So a place that symmetry doesn't fix is usually taken from those bands, and is only rough.", "Coordinates of k are in the reciprocal axes of the conventional cell."], "structure": {"cell": {"a": 7.101, "c": 40.674}, "sites": [["Ba", "6a", 0, 0, 0.25], ["Ba", "12c", 0, 0, 0.1498], ["C", "36f", 0.038, 0.2023, 0.4621], ["O", "36f", 0.0068, 0.2685, 0.703], ["N", "36f", 0.0391, 0.2107, 0.5385]], "relaxed_in": "r²SCAN", "starting_structure": "a calculated one from the Materials Project"}, "values": {"band_gap_eV": 6.0, "gap_type": "indirect", "valence_top_at": "near k = (0.3, 0.3, 0)", "conduction_bottom_at": "zone-boundary point k = (0, 0.5, 1)", "least_direct_gap_eV": 6.04, "least_direct_gap_at": "zone-boundary point k = (0, 0.5, 1)", "band_gap_with_spin_orbit_eV": 6.0}, "ground_state": {"method": "r²SCAN", "program": "dft", "energy_above_hull_meV_per_atom": 0, "band_gap_eV": 5.07, "magnetic_order": "none"}, "notes_on_the_results": {"notes": ["Spin–orbit coupling doesn't change the gap in r²SCAN on this structure, and so is taken not to change HSE06's.", "The remaining notes are on the crystal's structure and ground state.", "An estimate puts this formula's other structure higher. It rests on a stored DFT result in the DFT code's r²SCAN+rVV10, shifted by a fit to the scale of the DFT code's r²SCAN. Only the shift depends on a structure that a learned potential relaxed."], "on_the_method": {"known_error": "In our tests on crystals other than halides to which it gave 4 to 6 eV, HSE06 missed 14 measured band gaps by 0.4 eV on average, nearly always too narrow, and 28 edges of absorption by as much, either way."}}, "run_times": {"this_property": ["HSE06 single point with band energies (42 atoms, 16 k-points, bands at 1 k-point): 39 s on 16 vCPUs (Intel Xeon).", "r²SCAN+SOC single point with band energies (42 atoms, 25 k-points, with a search for the band edges over many further k-points): 29 s on 16 vCPUs (AMD EPYC).", "Together these used 18 vCPU-minutes.", "Of these, the runs added for a study of the band edges with spin–orbit coupling (methods run: r²SCAN+SOC) used 7.7 vCPU-minutes.", "A calculation may also rest on runs that weren't added for it."]}}